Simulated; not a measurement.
{"formula": "TaVW2", "space_group": "Fm-3m", "property": "plasma frequency and Fermi velocity", "method": {"name": "r²SCAN", "program": "The DFT code and BoltzTraP2 26.3.1", "known_error": "In our tests on 28 metals, its plasma frequencies missed the measured ones by 13% in the median and were mostly too high, most of all in the magnets Fe and FeSn, at 1.7 and 2.6 times the measured."}, "notes": ["BoltzTraP2 interpolated the bands from 120 irreducible k-points. The sums over the Fermi surface are at 300 K, without spin–orbit coupling. The plasma frequency is Drude's, unscreened. All electrons are taken to have one mean free path λ, which isn't calculated. Correlations that make electrons heavier are left out."], "structure": {"cell": {"a": 6.304}, "sites": [["Ta", "4a", 0, 0, 0], ["V", "4b", 0.5, 0.5, 0.5], ["W", "8c", 0.25, 0.25, 0.25]], "relaxed_in": "r²SCAN", "starting_structure": "a calculated one from the Alexandria database"}, "values": {"plasma_frequency_eV": 7.62, "rms_fermi_velocity_1e5_m_per_s": 6.42, "resistivity_times_mean_free_path_1e-16_ohm_m2": 6.3}, "ground_state": {"method": "r²SCAN", "program": "dft", "energy_above_hull_meV_per_atom": 93, "magnetic_order": "none"}, "notes_on_the_results": {"notes": ["On their own k-mesh, these sums have 0.84 states per eV and atom at the Fermi level."]}, "run_times": {"this_property": ["r²SCAN single point with band energies, 3 runs (4 atoms, 9×9×9 k-mesh): from 8 s (bands at 56 k-points) to 13 s (bands at 320 k-points) on 4 vCPUs (Intel Xeon), summing to 31 s.", "BoltzTraP2, band interpolation and Boltzmann transport, 2 runs (4 atoms, 5 bands): 11 s (56 irreducible k-points) and 12 s (120 irreducible k-points) on 4 vCPUs (Intel Xeon).", "Together these used 3.6 vCPU-minutes."]}}